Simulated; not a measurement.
{"formula": "BaC8", "space_group": "Fddd", "property": "optical response and colour of a metal", "method": {"name": "r²SCAN", "program": "dft", "known_error": "In our tests on 21 metals, its reflectance near 633 nm missed the measured one by 4 percentage points in the median, but by 19 to 28 in copper, TiN and AuAl₂, and in an earlier test by 38 in VN."}, "notes": ["The spectrum is that of independent particles, without local fields or spin–orbit coupling. The free electrons' damping isn't calculated, but taken as 0.1 eV. The transitions between bands are smeared by 0.1 eV, and their lifetimes, which would smooth peaks and dips, are left out.", "The lowest plasmon is taken as the first energy at which ε₁ rises through zero with an ε₂ under 2, or under 5 if that zero is sharp. The strongest peak of energy loss can lie far higher."], "structure": {"origin_choice": 2, "cell": {"a": 4.969, "b": 8.61, "c": 20.711}, "sites": [["Ba", "8a", 0.125, 0.125, 0.125], ["C", "32h", 0.1247, 0.2918, 0], ["C", "32h", 0.1246, 0.2916, 0.7475]], "relaxed_in": "r²SCAN", "starting_structure": "a calculated one from the Open Quantum Materials Database"}, "values": {"unscreened_plasma_energy_of_free_electrons_eV": 4.51, "least_unscreened_plasma_energy_over_polarisations_eV": 1.43, "polarisation_of_plasmon_and_onset": "along b", "lowest_plasmon_eV": 3.33, "interband_onset_eV": null, "width_of_clear_window_above_plasmon_eV": 0.38, "reflectance_percent": {"450 nm": 52, "550 nm": 58, "633 nm": 61, "650 nm": 62}, "permittivity_at_633_nm": {"ε1": -5.6, "ε2": 2.9}, "interband_ε2": {"0.5 eV": 36, "0.75 eV": 17, "1 eV": 9.7, "1.25 eV": 7.3, "1.5 eV": 5.2, "2 eV": 2.5, "3 eV": 1.3, "5 eV": 2.9}, "plasmonic_quality_−ε1/ε2_at_633_nm": 1.9, "colour_CIELAB": {"L*": 81, "a*": -1, "b*": 7, "C*": 7}, "sunlight_absorbed_by_an_opaque_piece_percent": 38, "daylight_through_a_10_nm_film_percent": 67, "width_of_hyperbolic_range_eV": 0.0, "absorption_of_a_small_sphere_in_water_um2_per_um3": {"400 to 700 nm": 61, "700 to 1350 nm": 8.6}, "mean_interband_ε2_from_800_to_2500_nm": 13}, "ground_state": {"method": "r²SCAN", "program": "dft", "energy_above_hull_meV_per_atom": 0, "magnetic_order": "none"}, "notes_on_the_results": {"notes": ["A reflectance is a flat surface's at normal incidence, and the colour is that of its mirror reflection in daylight. They and ε are means over polarisations. The film is free-standing, and the sunlight is AM1.5G. The sphere is far smaller than the wavelength, and a value for a range is a mean over photon energy.", "The crystal is so anisotropic that the film is calculated from the whole tensor of ε, and not from its mean. The film's value is the daylight that passes through flat grains which are much wider than the wavelength, averaged over all their orientations, for unpolarised light that falls face on. A single crystal 10 nm thick would pass 58 to 73%, depending on its orientation. A film whose grains are far smaller than its thickness would pass 67%, by Bruggeman's effective medium. We haven't tested either model of the grains against a measured film, and grains of a size between them can give a value outside both.", "The free electrons' plasma energy is 4.51 eV (5.4 along a, 5.5 along b and 1.4 along c). The plasmon is given for light polarised along b, where the crystal conducts best. With the transitions between bands, the lowest plasmon lies at 3.33 eV, where that polarisation's ε₁ rises through zero and ε₂, with the free electrons' part, is 0.72. By axis, the lowest plasmons are: 3.31 eV along a, 3.33 eV along b and none under 8 eV (a zero at 1.42 eV is too damped) along c.", "Up to 8 eV, the mean ε₂ of the transitions between bands has a local peak of 3.3 at 4.3 eV. For light polarised along b, the ε₂ of the transitions between bands is already over 1 at 0.3 eV, the lowest energy that is looked at, so no onset is given. But it falls under 1 higher up. Counting only energies below 5 eV, it stays there longest from 2.74 eV, and that stretch ends at 3.72 eV. It stays under 1 from the plasmon up to 3.72 eV, which is a clear window of 0.38 eV.", "At 633 nm, by axis, ε is −9.2 + 3.0i along a, −9.2 + 2.7i along b and 1.6 + 2.9i along c. Depending on the polarisation, it reflects 83% along a, 84% along b and 16% along c, a contrast of 68 points.", "Between 0.5 and 5 eV, a small sphere of it in water absorbs with its most prominent peak at 2.62 eV, where its cross-section for each volume is 154 μm² per μm³ and ε is −3.3 + 1.2i for the polarisation that absorbs most. The sphere's plasmon needs ε₁ near −3.5 and a small ε₂.", "From 1.43 eV to 3.33 eV, ε₁ is negative for one polarisation and positive for another, and that is the widest of several such stretches. But to count as hyperbolic it has to be larger in size than ε₂ in both, and no such range is 0.05 eV wide. Within that stretch it comes nearest at 3.13 eV, where ε is −0.76 + 0.72i along a, −0.81 + 0.82i along b and 2.1 + 2.1i along c."]}, "run_times": {"this_property": ["r²SCAN single point with independent-particle optics (18 atoms, 320 k-points, 160-point k-mesh for the optics, 127 bands, k·p interpolation between the k-points): 35 s on 16 vCPUs (AMD EPYC)."]}}